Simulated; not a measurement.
{"formula": "C9H17NO6", "space_group": "P2_1", "property": "large polarons", "method": {"name": "r²SCAN+rVV10, by Fröhlich's model and Feynman's solution of it, from the band masses, the Born charges and the vibrations at Γ, with the response to a field in r²SCAN", "program": "dft", "known_error": "In our tests on six simple semiconductors and halides, the electrons' coupling lay within 20% of the value that follows from measurements in five (listed by Devreese, arXiv:cond-mat/0004497) and was half of it in CuCl (whose measured phonon we took from memory), and holes, edges of d or f bands and compounds of Pb, Bi or Po weren't tested."}, "notes": ["Masses are in electron masses, at the polar phonons' energy from each band edge, and α is the Fröhlich coupling. The model leaves out short-range forces, which can trap a carrier whatever its α.", "Here k is in the reciprocal vectors of the cell that is given.", "The remaining notes are on the crystal's structure and ground state.", "The gap in r²SCAN+rVV10 is typically 20 to 30% too narrow, by our tests."], "caution": "Some of these results are doubtful; see the notes after them.", "structure": {"cell": {"a": 4.753, "b": 16.596, "c": 6.528, "beta": 100.17}, "sites": [["C", "2a", -0.0043, 0, 0.2724], ["C", "2a", 0.0178, 0.7551, 0.1664], ["C", "2a", 0.0573, 0.1655, 0.8216], ["C", "2a", 0.1327, 0.9499, 0.6321], ["C", "2a", 0.1987, 0.2051, 0.1763], ["C", "2a", 0.2927, 0.1525, 1.0103], ["C", "2a", 0.2481, 0.9758, 0.4371], ["C", "2a", 0.3817, 0.9345, 0.8086], ["C", "2a", 0.4237, 0.2219, 0.3662], ["H", "2a", 0.0079, 0.1789, 0.2217], ["H", "2a", 0.0471, 0.8136, 0.8837], ["H", "2a", 0.0157, 1.0018, 0.6791], ["H", "2a", 0.0774, 0.2933, 0.7284], ["H", "2a", 0.1276, 0.628, 0.1647], ["H", "2a", 0.1218, 0.1506, 0.6741], ["H", "2a", 0.2319, 0.3979, 0.4794], ["H", "2a", 0.3229, 0.0899, 0.0583], ["H", "2a", 0.2465, 0.7671, 0.1961], ["H", "2a", 0.2765, 0.318, 0.0553], ["H", "2a", 0.2168, 0.4747, 1.0115], ["H", "2a", 0.3376, 0.2575, 0.4811], ["H", "2a", 0.38, 0.9093, 0.2231], ["H", "2a", 0.3805, 0.0296, 0.4763], ["H", "2a", 0.4996, 0.1738, 0.9798], ["H", "2a", 0.395, 0.7548, 0.6746], ["H", "2a", 0.4973, 0.6646, 0.5642], ["O", "2a", 0.0276, 0.4576, 0.8978], ["O", "2a", 0.0444, 0.3815, 0.4025], ["O", "2a", 0.1635, 0.5544, 0.6945], ["O", "2a", 0.3943, 0.8706, 0.9129], ["O", "2a", 0.4158, 0.9127, 0.3743], ["O", "2a", 0.4371, 0.491, 0.1621], ["N", "2a", 0.1015, 0.2805, 0.0537]], "relaxed_in": "r²SCAN+rVV10", "starting_structure": "a measured one from the Crystallography Open Database"}, "values": {"electron_frohlich_coupling": null, "electron_polaron_binding_meV": null, "electron_polaron_mass_m_e": null, "hole_frohlich_coupling": 8.68, "hole_polaron_binding_meV": null, "hole_polaron_mass_m_e": null, "mean_longitudinal_polar_phonon_meV": 55}, "ground_state": {"method": "r²SCAN+rVV10", "program": "dft", "energy_above_hull_meV_per_atom": 132, "magnetic_order": "none"}, "notes_on_the_results": {"notes": ["ε∞ is 2.50 and ε₀ is 4.21, and 1/ε∞ − 1/ε₀, as a mean over directions, is 0.158. The longitudinal polar modes that screen most lie between 11 and 211 meV. One mean stands for them only roughly.", "Electrons, at the zone-boundary point k = (0.5, 0, 0): their bands are flat in some direction, so they have no mass, and the model doesn't apply.", "Holes, at the zone-boundary point k = (0.5, 0, 0): the conductivity mass is 6.0, and α uses ⟨√m⟩² = 9.6, over 2 bands. Summed over the polar modes, α is 8.68, and with a mean phonon of 51 meV the length √(ħ/2mω) is 2.8 Å. The polaron is bound by 553 meV, and its mass is 5600. With the band's anisotropy, the coupling is taken to add to the polaron's mass as α = 15.49 would in a round band. The bands' mixing, which is left out, would make the polaron heavier. By direction and band, the masses run from about 2.0 to 46 or more, so one mass stands for them only roughly. The polaron's binding and mass count as no value, since so strongly coupled a carrier may well trap itself and hop, which a large polaron's model doesn't describe.", "The lowest vibration at Γ, at 21 cm⁻¹, is too near zero to tell whether the crystal would distort.", "The remaining notes are on the crystal's structure and ground state.", "Its volume ends 7% smaller than in the measured structure from which it began. The calculation leaves out thermal and zero-point expansion."]}, "run_times": {"this_property": ["r²SCAN+rVV10 finite-difference Γ-point phonons with their ground state (66 atoms, 20 k-points): 20 min on 16 vCPUs (Intel Xeon).", "r²SCAN DFPT permittivity and Born charges with their ground state (66 atoms, 20 k-points, further k-points of its own for the field's response): 41 s on 16 vCPUs (Intel Xeon).", "r²SCAN+rVV10 single point with band energies, 4 runs (66 atoms, 20 k-points): from 13 s (bands at 27 k-points) to 36 s (bands at 105 k-points) on 16 vCPUs, summing to 82 s.", "Together these used 5.8 vCPU-hours."]}}